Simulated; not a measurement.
{"formula": "Na3Ca2PaTe6", "space_group": "C2/m", "property": "effective masses", "method": {"name": "r²SCAN+rVV10 without spin–orbit coupling or phonons, as the bare bands' conductivity masses, averaged over each edge's carriers at 300 K", "program": "The DFT code and BoltzTraP2 26.3.1"}, "notes": ["A carrier's mass is the harmonic mean over directions.", "The distance to the next band is the least at one k-point, among the states within 0.1 eV of the edge.", "A density-of-states mass gives the effective density of states at 300 K, and can lie under the conductivity mass where a band isn't parabolic.", "Values are capped at 50 mₑ. A heavier mass is only rough, and the interpolation's noise can make it far too light.", "In reality an actinide's 5f bands are much changed by spin–orbit coupling and by correlation, which are left out, so the figures for any edge that is made of them are only a rough guide.", "Coordinates of k are in the reciprocal axes of the conventional cell.", "The remaining notes are on the crystal's structure and ground state.", "Few compounds of Pa have been made, so a missing competing phase is likelier than usual.", "The gap in r²SCAN+rVV10 is typically 20 to 30% too narrow, by our tests.", "With spin–orbit coupling a gap in r²SCAN+rVV10 is usually too narrow, so it needn't be nearer the real one than the gap without."], "caution": "Some of these results are doubtful; see the notes after them.", "structure": {"cell": {"a": 7.726, "b": 13.381, "c": 7.81, "beta": 109.28}, "sites": [["Na", "2a", 0, 0, 0], ["Na", "4g", 0, 0.3297, 0], ["Ca", "4h", 0, 0.1664, 0.5], ["Pa", "2d", 0, 0.5, 0.5], ["Te", "4i", 0.2608, 0, 0.7361], ["Te", "8j", 0.2385, 0.3404, 0.7375]], "relaxed_in": "r²SCAN+rVV10", "starting_structure": "a calculated one from the Alexandria database"}, "values": {"electron_mass_mₑ": "over 50", "electron_masses_by_direction_mₑ": {"at 4° from a": "over 50", "along b": "over 50", "at 4° from the normal to the ab plane": "over 50"}, "electron_density_of_states_mass_mₑ": 24, "effective_density_of_conduction_states_at_300_K_per_cm3": 2.9e+21, "conduction_bottom_at": "zone-boundary point k = (0, 1, 0.5)", "distance_to_the_next_conduction_band_eV": 0.11, "hole_mass_mₑ": 1.5, "hole_masses_by_direction_mₑ": {"at 8° from the normal to the ab plane": 1.1, "at 8° from a": 1.8, "along b": 2.2}, "hole_density_of_states_mass_mₑ": 4.0, "effective_density_of_valence_states_at_300_K_per_cm3": 2e+20, "valence_top_at": "near k = (0.23, 0.23, −0.09)", "distance_to_the_next_valence_band_eV": 0.0}, "ground_state": {"method": "r²SCAN+rVV10", "program": "dft", "energy_above_hull_meV_per_atom": 0, "magnetic_order": "none"}, "notes_on_the_results": {"notes": ["Electrons, whose edge lies at the zone-boundary point k = (0, 1, 0.5): 110 mₑ at 4° from a, 120 along b and 350 at 4° from the normal to the ab plane, with a harmonic mean of 150. Their density-of-states mass, with all bands and valleys, is 23.8 mₑ. At the edge's own wavevector, the next band lies 0.22 eV higher. Among the states within 0.1 eV of the edge, that vertical distance falls to about 0.11 eV.", "With spin–orbit coupling the valence top is at Γ, so the holes' masses may differ from these."], "on_the_method": {"known_error": "We have no test on bands as narrow as its electrons', whose masses depend strongly on the functional, and whose real carriers often hop as small polarons."}}, "run_times": {"this_property": ["r²SCAN+rVV10 single point with band energies, 6 runs (12 atoms, 3×3×3 k-mesh): from 11 s (bands at 46 k-points) to 40 s (bands at 89 k-points) on 16 vCPUs, summing to 2.0 min.", "r²SCAN+rVV10 single point with band energies (12 atoms, 3×3×3 k-mesh, bands at 1 k-point): 22 s on 4 vCPUs (Intel Xeon).", "BoltzTraP2, band interpolation and Boltzmann transport (12 atoms, 12 bands, 642 irreducible k-points): 37 s on 4 vCPUs (AMD EPYC).", "Together these used 36 vCPU-minutes."]}}